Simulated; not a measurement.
{"material": "amorphous Al₀.₈Sc₀.₂O₀.₉₁N₀.₃₉ on GaN", "family": "amorphous insulators on GaN and silicon carbide", "design": {"channel": "GaN", "host": "Al", "guest": "Sc", "share": 0.2, "nitrogen": 0.3}, "what": "one periodic stack of amorphous Al₀.₈Sc₀.₂O₀.₉₁N₀.₃₉ and GaN(0001), with two interfaces", "formula": "Al48Ga120Sc12H18N146O60", "method": "Quenched from the melt with the learned potential PET-MAD, and partly relaxed in r²SCAN with the channel's inner planes held. The barriers use this stack's line-up, HSE06 edges for the channel, and dielectric-dependent PBE0 edges for the vibrating glass. The channel is two mirrored halves, whose backs are capped with hydrogen and face each other across a gap.", "check_against_measurements": {"summary": "Barriers for holes were compared with 18 photoemission values from three groups, mostly of simple oxides on GaN. A change of insulator within one group's values was 0.63 eV off, against 1.03 eV for predicting no change, but among the metal oxides alone it was hardly better than predicting no change. Barriers for electrons failed the same check (1.6 eV off, no better than no change), and oxynitrides, the interface's own dipole and the other properties are unchecked.", "properties": {"barrier for holes": {"bar": "missed, with an error in a change of 0.63 eV, where 0.5 was allowed and predicting no change gives 1.03", "least_change_taken_as_resolved": "0.65 eV"}}, "failed": {"barrier for electrons": "an error in a change of 1.63 eV, against a bar of 0.50 and 1.60 for predicting no change"}}, "known_limit": "Against 12 measured cases on GaN and SiC, ten of this method's conduction edges were within about 0.8 eV, as often high as low. MgO's was about 3 eV too low, and that of an oxide of Al and Ti 1.5 eV too high. So a change in the barrier for electrons between insulators was no better than predicting none.", "caveats": ["By our own rule, a cell is partly crystallised if its cations' strongest Bragg peak is over half a perfect crystal's. Glassy ones have 0.15 to 0.4 of it, and some lie between.", "The hybrid's gaps of these glasses can miss those of real films by about 2 eV either way. Silica's is 9.9 eV against a measured 8.9 (Afanas'ev and Stesmans, 2000), and MgO's barriers on GaN are 2.3 eV for holes and 0.1 for electrons, against a measured 1.2 and 2.8 (Supardan and colleagues, 2019)."], "against_photoemission": "This very pair wasn't compared. In the check's Al₂O₃ on GaN, the insulator's conduction edge over the channel's valence edge is 0.13 eV above the median of 3 series of measurements (whose values span 0.8 eV), and the barrier for holes is within 0.1 eV of the median of 2 series of measurements (whose values span 0.8 eV). Nitrogen moves the valence edge, and this design may miss by another amount.", "quench_ps": 13.8, "partly_crystallised": false, "strongest_bragg_peak_of_the_cations": 0.284, "barriers_ev": {"electrons": 2.335, "holes": -0.256}, "r2scan_gap_at_one_k_point_ev": 0.542, "largest_force_left_ev_angstrom": 0.023, "structure_from_learned_potential": {"lattice_angstrom": [[9.567, 5.524, 0.0], [-9.567, 5.524, 0.0], [0.0, 0.0, 47.352]], "sites_fractional": [["Ga", 0.001, 0.5017, 0.5918], ["Ga", 0.167, 0.8344, 0.5884], ["Ga", 0.9969, 0.004, 0.5898], ["Ga", 0.1715, 0.3369, 0.5929], ["Ga", 0.3336, 0.6725, 0.5931], ["Ga", 0.3327, 0.1724, 0.5903], ["Ga", 0.5032, 0.5067, 0.5921], ["Ga", 0.6671, 0.8378, 0.5936], ["Ga", 0.5004, 0.0034, 0.5915], ["Ga", 0.6656, 0.3393, 0.5939], ["Ga", 0.8387, 0.6729, 0.5974], ["Ga", 0.8334, 0.1684, 0.5908], ["N", 0.1667, 0.667, 0.5776], ["N", 0.3343, 0.0049, 0.5783], ["N", 0.1663, 0.1703, 0.5776], ["N", 0.3362, 0.5053, 0.5791], ["N", 0.5009, 0.8371, 0.5788], ["N", 0.5007, 0.3388, 0.5787], ["N", 0.6735, 0.6727, 0.5805], ["N", 0.829, 0.9997, 0.5777], ["N", 0.6669, 0.1732, 0.5796], ["N", 0.8341, 0.5042, 0.5806], ["N", 0.9979, 0.8349, 0.579], ["N", 0.0024, 0.3361, 0.579], ["Ga", 0.1671, 0.6658, 0.5369], ["Ga", 0.334, 0.0009, 0.537], ["Ga", 0.1667, 0.1676, 0.5369], ["Ga", 0.3338, 0.5007, 0.5379], ["Ga", 0.5002, 0.8333, 0.5378], ["Ga", 0.5007, 0.3346, 0.5375], ["Ga", 0.6687, 0.6681, 0.5386], ["Ga", 0.8318, 0.9991, 0.537], ["Ga", 0.6667, 0.168, 0.5378], ["Ga", 0.8333, 0.5011, 0.5386], ["Ga", 0.9981, 0.8323, 0.5376], ["Ga", 0.0009, 0.334, 0.5377], ["N", 0.0, 0.5, 0.5242], ["N", 0.1667, 0.8333, 0.5242], ["N", 0.0, 0.0, 0.5242], ["N", 0.1667, 0.3333, 0.5242], ["N", 0.3333, 0.6667, 0.5242], ["N", 0.3333, 0.1667, 0.5242], ["N", 0.5, 0.5, 0.5242], ["N", 0.6667, 0.8333, 0.5242], ["N", 0.5, 0.0, 0.5242], ["N", 0.6667, 0.3333, 0.5242], ["N", 0.8333, 0.6667, 0.5242], ["N", 0.8333, 0.1667, 0.5242], ["Ga", 0.0, 0.5, 0.4828], ["Ga", 0.1667, 0.8333, 0.4828], ["Ga", 0.0, 0.0, 0.4828], ["Ga", 0.1667, 0.3333, 0.4828], ["Ga", 0.3333, 0.6667, 0.4828], ["Ga", 0.3333, 0.1667, 0.4828], ["Ga", 0.5, 0.5, 0.4828], ["Ga", 0.6667, 0.8333, 0.4828], ["Ga", 0.5, 0.0, 0.4828], ["Ga", 0.6667, 0.3333, 0.4828], ["Ga", 0.8333, 0.6667, 0.4828], ["Ga", 0.8333, 0.1667, 0.4828], ["N", 0.1667, 0.6667, 0.4693], ["N", 0.3333, 1.0, 0.4693], ["N", 0.1667, 0.1667, 0.4693], ["N", 0.3333, 0.5, 0.4693], ["N", 0.5, 0.8333, 0.4693], ["N", 0.5, 0.3333, 0.4693], ["N", 0.6667, 0.6667, 0.4693], ["N", 0.8333, 1.0, 0.4693], ["N", 0.6667, 0.1667, 0.4693], ["N", 0.8333, 0.5, 0.4693], ["N", 0.0, 0.8333, 0.4693], ["N", 1.0, 0.3333, 0.4693], ["Ga", 0.1667, 0.6667, 0.428], ["Ga", 0.3333, 1.0, 0.428], ["Ga", 0.1667, 0.1667, 0.428], ["Ga", 0.3333, 0.5, 0.428], ["Ga", 0.5, 0.8333, 0.428], ["Ga", 0.5, 0.3333, 0.428], ["Ga", 0.6667, 0.6667, 0.428], ["Ga", 0.8333, 1.0, 0.428], ["Ga", 0.6667, 0.1667, 0.428], ["Ga", 0.8333, 0.5, 0.428], ["Ga", 0.0, 0.8333, 0.428], ["Ga", 1.0, 0.3333, 0.428], ["N", 0.0, 0.5, 0.4145], ["N", 0.1667, 0.8333, 0.4145], ["N", 0.0, 0.0, 0.4145], ["N", 0.1667, 0.3333, 0.4145], ["N", 0.3333, 0.6667, 0.4145], ["N", 0.3333, 0.1667, 0.4145], ["N", 0.5, 0.5, 0.4145], ["N", 0.6667, 0.8333, 0.4145], ["N", 0.5, 0.0, 0.4145], ["N", 0.6667, 0.3333, 0.4145], ["N", 0.8333, 0.6667, 0.4145], ["N", 0.8333, 0.1667, 0.4145], ["Ga", 0.0, 0.5, 0.3731], ["Ga", 0.1667, 0.8333, 0.3731], ["Ga", 0.0, 0.0, 0.3731], ["Ga", 0.1667, 0.3333, 0.3731], ["Ga", 0.3333, 0.6667, 0.3731], ["Ga", 0.3333, 0.1667, 0.3731], ["Ga", 0.5, 0.5, 0.3731], ["Ga", 0.6667, 0.8333, 0.3731], ["Ga", 0.5, 0.0, 0.3731], ["Ga", 0.6667, 0.3333, 0.3731], ["Ga", 0.8333, 0.6667, 0.3731], ["Ga", 0.8333, 0.1667, 0.3731], ["N", 0.1667, 0.6667, 0.3596], ["N", 0.3333, 1.0, 0.3596], ["N", 0.1667, 0.1667, 0.3596], ["N", 0.3333, 0.5, 0.3596], ["N", 0.5, 0.8333, 0.3596], ["N", 0.5, 0.3333, 0.3596], ["N", 0.6667, 0.6667, 0.3596], ["N", 0.8333, 1.0, 0.3596], ["N", 0.6667, 0.1667, 0.3596], ["N", 0.8333, 0.5, 0.3596], ["N", 0.0, 0.8333, 0.3596], ["N", 1.0, 0.3333, 0.3596], ["H", 0.3333, 1.0, 0.3381], ["H", 0.1667, 0.1667, 0.3381], ["H", 0.3333, 0.5, 0.3381], ["H", 0.5, 0.8333, 0.3381], ["H", 0.6667, 0.6667, 0.3381], ["H", 0.6667, 0.1667, 0.3381], ["H", 0.8333, 0.5, 0.3381], ["H", 0.0, 0.8333, 0.3381], ["H", 1.0, 0.3333, 0.3381], ["Ga", 0.0029, 0.5016, 0.0005], ["Ga", 0.1751, 0.8411, 0.0016], ["Ga", 0.0014, 0.9995, 0.9988], ["Ga", 0.173, 0.3353, 0.0066], ["Ga", 0.3338, 0.6656, 0.0004], ["Ga", 0.346, 0.1714, 0.9999], ["Ga", 0.5085, 0.502, 0.9981], ["Ga", 0.6679, 0.8296, 0.0009], ["Ga", 0.5013, 0.991, 0.9974], ["Ga", 0.6699, 0.3347, 0.0001], ["Ga", 0.842, 0.6733, 0.0036], ["Ga", 0.8306, 0.1606, 0.0016], ["N", 0.1661, 0.6681, 0.0136], ["N", 0.344, 0.0048, 0.0138], ["N", 0.1733, 0.1671, 0.012], ["N", 0.3398, 0.5008, 0.0139], ["N", 0.5017, 0.8306, 0.0142], ["N", 0.5066, 0.337, 0.014], ["N", 0.6717, 0.6677, 0.0143], ["N", 0.8354, 0.9986, 0.0137], ["N", 0.6645, 0.1647, 0.0127], ["N", 0.8352, 0.4994, 0.0142], ["N", 0.0084, 0.8401, 0.0153], ["N", 0.0019, 0.3315, 0.0128], ["Ga", 0.1666, 0.6672, 0.0549], ["Ga", 0.3357, 0.0008, 0.0548], ["Ga", 0.1674, 0.1645, 0.055], ["Ga", 0.3364, 0.5021, 0.0555], ["Ga", 0.5004, 0.8339, 0.0549], ["Ga", 0.5012, 0.3344, 0.0548], ["Ga", 0.6667, 0.6667, 0.0552], ["Ga", 0.8335, 0.999, 0.055], ["Ga", 0.6647, 0.1659, 0.0544], ["Ga", 0.8329, 0.4994, 0.0553], ["Ga", 0.0015, 0.8346, 0.0557], ["Ga", 0.9989, 0.3332, 0.0556], ["N", 0.0, 0.5, 0.0684], ["N", 0.1667, 0.8333, 0.0684], ["N", 0.0, 0.0, 0.0684], ["N", 0.1667, 0.3333, 0.0684], ["N", 0.3333, 0.6667, 0.0684], ["N", 0.3333, 0.1667, 0.0684], ["N", 0.5, 0.5, 0.0684], ["N", 0.6667, 0.8333, 0.0684], ["N", 0.5, 0.0, 0.0684], ["N", 0.6667, 0.3333, 0.0684], ["N", 0.8333, 0.6667, 0.0684], ["N", 0.8333, 0.1667, 0.0684], ["Ga", 0.0, 0.5, 0.1097], ["Ga", 0.1667, 0.8333, 0.1097], ["Ga", 0.0, 0.0, 0.1097], ["Ga", 0.1667, 0.3333, 0.1097], ["Ga", 0.3333, 0.6667, 0.1097], ["Ga", 0.3333, 0.1667, 0.1097], ["Ga", 0.5, 0.5, 0.1097], ["Ga", 0.6667, 0.8333, 0.1097], ["Ga", 0.5, 0.0, 0.1097], ["Ga", 0.6667, 0.3333, 0.1097], ["Ga", 0.8333, 0.6667, 0.1097], ["Ga", 0.8333, 0.1667, 0.1097], ["N", 0.1667, 0.6667, 0.1232], ["N", 0.3333, 1.0, 0.1232], ["N", 0.1667, 0.1667, 0.1232], ["N", 0.3333, 0.5, 0.1232], ["N", 0.5, 0.8333, 0.1232], ["N", 0.5, 0.3333, 0.1232], ["N", 0.6667, 0.6667, 0.1232], ["N", 0.8333, 1.0, 0.1232], ["N", 0.6667, 0.1667, 0.1232], ["N", 0.8333, 0.5, 0.1232], ["N", 0.0, 0.8333, 0.1232], ["N", 1.0, 0.3333, 0.1232], ["Ga", 0.1667, 0.6667, 0.1645], ["Ga", 0.3333, 1.0, 0.1645], ["Ga", 0.1667, 0.1667, 0.1645], ["Ga", 0.3333, 0.5, 0.1645], ["Ga", 0.5, 0.8333, 0.1645], ["Ga", 0.5, 0.3333, 0.1645], ["Ga", 0.6667, 0.6667, 0.1645], ["Ga", 0.8333, 1.0, 0.1645], ["Ga", 0.6667, 0.1667, 0.1645], ["Ga", 0.8333, 0.5, 0.1645], ["Ga", 0.0, 0.8333, 0.1645], ["Ga", 1.0, 0.3333, 0.1645], ["N", 0.0, 0.5, 0.1781], ["N", 0.1667, 0.8333, 0.1781], ["N", 0.0, 0.0, 0.1781], ["N", 0.1667, 0.3333, 0.1781], ["N", 0.3333, 0.6667, 0.1781], ["N", 0.3333, 0.1667, 0.1781], ["N", 0.5, 0.5, 0.1781], ["N", 0.6667, 0.8333, 0.1781], ["N", 0.5, 0.0, 0.1781], ["N", 0.6667, 0.3333, 0.1781], ["N", 0.8333, 0.6667, 0.1781], ["N", 0.8333, 0.1667, 0.1781], ["Ga", 0.0, 0.5, 0.2194], ["Ga", 0.1667, 0.8333, 0.2194], ["Ga", 0.0, 0.0, 0.2194], ["Ga", 0.1667, 0.3333, 0.2194], ["Ga", 0.3333, 0.6667, 0.2194], ["Ga", 0.3333, 0.1667, 0.2194], ["Ga", 0.5, 0.5, 0.2194], ["Ga", 0.6667, 0.8333, 0.2194], ["Ga", 0.5, 0.0, 0.2194], ["Ga", 0.6667, 0.3333, 0.2194], ["Ga", 0.8333, 0.6667, 0.2194], ["Ga", 0.8333, 0.1667, 0.2194], ["N", 0.1667, 0.6667, 0.2329], ["N", 0.3333, 1.0, 0.2329], ["N", 0.1667, 0.1667, 0.2329], ["N", 0.3333, 0.5, 0.2329], ["N", 0.5, 0.8333, 0.2329], ["N", 0.5, 0.3333, 0.2329], ["N", 0.6667, 0.6667, 0.2329], ["N", 0.8333, 1.0, 0.2329], ["N", 0.6667, 0.1667, 0.2329], ["N", 0.8333, 0.5, 0.2329], ["N", 0.0, 0.8333, 0.2329], ["N", 1.0, 0.3333, 0.2329], ["H", 0.3333, 1.0, 0.2544], ["H", 0.1667, 0.1667, 0.2544], ["H", 0.3333, 0.5, 0.2544], ["H", 0.5, 0.8333, 0.2544], ["H", 0.6667, 0.6667, 0.2544], ["H", 0.6667, 0.1667, 0.2544], ["H", 0.8333, 0.5, 0.2544], ["H", 0.0, 0.8333, 0.2544], ["H", 1.0, 0.3333, 0.2544], ["Sc", 0.2879, 0.628, 0.7867], ["O", 0.7336, 0.7175, 0.751], ["O", 0.2287, 0.1514, 0.8722], ["N", 0.8493, 0.6573, 0.6391], ["N", 0.282, 0.8195, 0.7859], ["Al", 0.0112, 0.3754, 0.8858], ["Sc", 0.6863, 0.0247, 0.6569], ["O", 0.5225, 0.3841, 0.7907], ["N", 0.7891, 0.3869, 0.821], ["N", 0.6804, 0.5661, 0.6869], ["O", 0.1725, 0.7235, 0.6738], ["Al", 0.2309, 0.77, 0.748], ["N", 0.8007, 0.6192, 0.8625], ["Al", 0.0141, 0.1874, 0.7517], ["O", 0.8925, 0.3153, 0.9124], ["O", 0.9482, 0.0442, 0.7277], ["Al", 0.8391, 0.2989, 0.9453], ["N", 0.3318, 0.6758, 0.6335], ["O", 0.6484, 0.1683, 0.6766], ["Al", 0.1813, 0.0398, 0.7583], ["O", 0.5051, 0.9907, 0.8315], ["N", 0.1189, 0.15, 0.7778], ["N", 0.3357, 0.8733, 0.7197], ["Al", 0.1357, 0.9928, 0.8501], ["Al", 0.9349, 0.1134, 0.8427], ["N", 0.9066, 0.3602, 0.7161], ["Al", 0.4083, 0.0025, 0.8003], ["O", 0.7404, 0.823, 0.6945], ["O", 0.9931, 0.9782, 0.9612], ["O", 0.7155, 0.975, 0.9104], ["O", 0.534, 0.7806, 0.7266], ["O", 0.6659, 0.8028, 0.8583], ["Sc", 0.7461, 0.903, 0.7357], ["Al", 0.1656, 0.5601, 0.8478], ["O", 0.3995, 0.3626, 0.8456], ["Al", 0.5454, 0.4092, 0.7065], ["Sc", 0.5228, 0.8235, 0.8328], ["Al", 0.5197, 0.3506, 0.9414], ["Sc", 0.5668, 0.5959, 0.7763], ["O", 0.8343, 0.5439, 0.9132], ["Sc", 0.1458, 0.9877, 0.6483], ["Al", 0.1768, 0.8642, 0.7015], ["Al", 0.4934, 0.6781, 0.6459], ["O", 0.841, 0.1481, 0.629], ["O", 0.0052, 0.6853, 0.8179], ["N", 0.2191, 0.5847, 0.7424], ["O", 0.8123, 0.9817, 0.7789], ["O", 0.6355, 0.3507, 0.6326], ["Al", 0.299, 0.2936, 0.6538], ["Al", 0.9035, 0.5486, 0.8406], ["N", 0.2519, 0.0192, 0.82], ["Al", 0.5732, 0.6579, 0.9399], ["O", 0.1136, 0.8419, 0.8684], ["Sc", 0.49, 0.1711, 0.6562], ["Al", 0.3656, 0.0255, 0.9464], ["Al", 0.2092, 0.3049, 0.8626], ["N", 0.0154, 0.5422, 0.8694], ["O", 0.4925, 0.0051, 0.6309], ["N", 0.4762, 0.7097, 0.9146], ["Al", 0.7749, 0.1177, 0.7888], ["Sc", 0.5601, 0.2575, 0.7647], ["O", 0.5212, 0.533, 0.6324], ["N", 0.528, 0.3693, 0.9031], ["O", 0.4848, 0.8727, 0.676], ["O", 0.1641, 0.827, 0.6279], ["Al", 0.1749, 0.5044, 0.6447], ["N", 0.9467, 0.2697, 0.7784], ["Sc", 0.6194, 0.4406, 0.8285], ["Al", 0.0109, 0.5227, 0.7346], ["O", 0.1984, 0.8974, 0.9633], ["Al", 0.8486, 0.5323, 0.9487], ["Al", 0.2152, 0.8709, 0.8989], ["Al", 0.6684, 0.9799, 0.9445], ["Al", 0.7251, 0.2359, 0.7103], ["Al", 0.7904, 0.76, 0.8406], ["O", 0.268, 0.7486, 0.9085], ["O", 0.3591, 0.1181, 0.7716], ["O", 0.6445, 0.8342, 0.6334], ["Al", 0.1365, 0.836, 0.8029], ["O", 0.5506, 0.2436, 0.8494], ["O", 0.8952, 0.6885, 0.9656], ["N", 0.0584, 0.711, 0.7293], ["N", 0.4714, 0.4927, 0.7314], ["O", 0.9554, 0.4641, 0.9622], ["N", 0.1722, 0.3392, 0.6337], ["Al", 0.0593, 0.0371, 0.701], ["O", 0.047, 0.7924, 0.9168], ["O", 0.6745, 0.0624, 0.7253], ["O", 0.6963, 0.6442, 0.8119], ["O", 0.002, 0.023, 0.6285], ["N", 0.1159, 0.4921, 0.812], ["O", 0.3237, 0.1778, 0.6299], ["N", 0.2079, 0.4614, 0.8782], ["Al", 0.654, 0.1861, 0.8288], ["Al", 0.4276, 0.254, 0.873], ["Al", 0.9647, 0.6675, 0.8877], ["O", 0.788, 0.1174, 0.8279], ["O", 0.793, 0.1416, 0.9624], ["O", 0.4055, 0.1897, 0.9612], ["Al", 0.2899, 0.4497, 0.7409], ["O", 0.1316, 0.2449, 0.8279], ["O", 0.9114, 0.5125, 0.7661], ["Al", 0.0308, 0.6736, 0.647], ["O", 0.6094, 0.3025, 0.7233], ["Sc", 0.9074, 0.6938, 0.7567], ["N", 0.0397, 0.8775, 0.776], ["O", 0.698, 0.6917, 0.9116], ["Al", 0.6515, 0.8127, 0.8955], ["O", 0.6959, 0.3569, 0.9573], ["O", 0.1577, 0.4725, 0.6814], ["O", 0.3053, 0.6442, 0.9634], ["O", 0.6498, 0.8216, 0.9617], ["O", 0.1864, 0.0249, 0.722], ["O", 0.1538, 0.1573, 0.6729], ["Sc", 0.3062, 0.2245, 0.8055], ["O", 0.3421, 0.7052, 0.8538], ["O", 0.3391, 0.0316, 0.9108], ["N", 0.6119, 0.135, 0.7882], ["Al", 0.6883, 0.5381, 0.8954], ["Al", 0.3815, 0.7721, 0.9383], ["Al", 0.9334, 0.4234, 0.7946], ["N", 0.9478, 0.9514, 0.8341], ["Al", 0.0266, 0.8512, 0.9493], ["O", 0.2895, 0.4334, 0.7793], ["Al", 0.6624, 0.5087, 0.6491], ["O", 0.4423, 0.3169, 0.676], ["O", 0.0295, 0.5227, 0.6318], ["N", 0.4875, 0.9583, 0.9558], ["O", 0.0012, 0.2174, 0.8721], ["N", 0.0191, 0.8701, 0.6818], ["Al", 0.0246, 0.3202, 0.6981], ["Al", 0.0039, 0.1699, 0.6453], ["Al", 0.5769, 0.6567, 0.7063], ["Al", 0.3413, 0.8546, 0.6511], ["Al", 0.1198, 0.333, 0.7973], ["Al", 0.5127, 0.9241, 0.7131], ["O", 0.1353, 0.3065, 0.7262], ["O", 0.4446, 0.6159, 0.6805], ["O", 0.4904, 0.7105, 0.7974], ["O", 0.3122, 0.991, 0.6697], ["Al", 0.8317, 0.7447, 0.6768], ["N", 0.5322, 0.5022, 0.9596], ["Sc", 0.3018, 0.6675, 0.6987], ["Al", 0.3303, 0.642, 0.8899], ["Al", 0.9678, 0.9782, 0.7931], ["O", 0.9262, 0.1637, 0.6782]]}, "structure_after_r2scan": {"lattice_angstrom": [[9.567, 5.524, 0.0], [-9.567, 5.524, 0.0], [0.0, 0.0, 47.352]], "sites_fractional": [["Ga", 0.9995, 0.5005, 0.5919], ["Ga", 0.1649, 0.833, 0.5888], ["Ga", 0.9952, 0.0026, 0.5898], ["Ga", 0.1694, 0.335, 0.5931], ["Ga", 0.3321, 0.6713, 0.5934], ["Ga", 0.3303, 0.1708, 0.5908], ["Ga", 0.5022, 0.5068, 0.5926], ["Ga", 0.6657, 0.8377, 0.594], ["Ga", 0.4975, 0.0015, 0.592], ["Ga", 0.6632, 0.3378, 0.5942], ["Ga", 0.8359, 0.6706, 0.5979], ["Ga", 0.8314, 0.1671, 0.5911], ["N", 0.1654, 0.6663, 0.5777], ["N", 0.3319, 0.0037, 0.5783], ["N", 0.1647, 0.1692, 0.5776], ["N", 0.3347, 0.504, 0.5792], ["N", 0.4994, 0.8362, 0.5789], ["N", 0.4983, 0.3381, 0.5789], ["N", 0.6722, 0.6726, 0.5805], ["N", 0.8275, 0.999, 0.5777], ["N", 0.6645, 0.1717, 0.5798], ["N", 0.8324, 0.5028, 0.5806], ["N", 0.9958, 0.8333, 0.5791], ["N", 0.0008, 0.3349, 0.579], ["Ga", 0.1671, 0.6659, 0.5372], ["Ga", 0.3337, 0.0009, 0.5373], ["Ga", 0.1667, 0.1676, 0.5371], ["Ga", 0.3337, 0.5006, 0.5382], ["Ga", 0.5001, 0.8333, 0.538], ["Ga", 0.5002, 0.3346, 0.5379], ["Ga", 0.6687, 0.6682, 0.5389], ["Ga", 0.8315, 0.999, 0.5372], ["Ga", 0.6663, 0.1678, 0.5382], ["Ga", 0.833, 0.501, 0.5388], ["Ga", 0.9978, 0.8321, 0.5379], ["Ga", 0.0007, 0.3338, 0.5379], ["N", 0.0, 0.5, 0.5242], ["N", 0.1667, 0.8333, 0.5242], ["N", 0.0, 0.0, 0.5242], ["N", 0.1667, 0.3333, 0.5242], ["N", 0.3333, 0.6667, 0.5242], ["N", 0.3333, 0.1667, 0.5242], ["N", 0.5, 0.5, 0.5242], ["N", 0.6667, 0.8333, 0.5242], ["N", 0.5, 0.0, 0.5242], ["N", 0.6667, 0.3333, 0.5242], ["N", 0.8333, 0.6667, 0.5242], ["N", 0.8333, 0.1667, 0.5242], ["Ga", 0.0, 0.5, 0.4828], ["Ga", 0.1667, 0.8333, 0.4828], ["Ga", 0.0, 0.0, 0.4828], ["Ga", 0.1667, 0.3333, 0.4828], ["Ga", 0.3333, 0.6667, 0.4828], ["Ga", 0.3333, 0.1667, 0.4828], ["Ga", 0.5, 0.5, 0.4828], ["Ga", 0.6667, 0.8333, 0.4828], ["Ga", 0.5, 0.0, 0.4828], ["Ga", 0.6667, 0.3333, 0.4828], ["Ga", 0.8333, 0.6667, 0.4828], ["Ga", 0.8333, 0.1667, 0.4828], ["N", 0.1667, 0.6667, 0.4693], ["N", 0.3333, 1.0, 0.4693], ["N", 0.1667, 0.1667, 0.4693], ["N", 0.3333, 0.5, 0.4693], ["N", 0.5, 0.8333, 0.4693], ["N", 0.5, 0.3333, 0.4693], ["N", 0.6667, 0.6667, 0.4693], ["N", 0.8333, 1.0, 0.4693], ["N", 0.6667, 0.1667, 0.4693], ["N", 0.8333, 0.5, 0.4693], ["N", 0.0, 0.8333, 0.4693], ["N", 1.0, 0.3333, 0.4693], ["Ga", 0.1667, 0.6667, 0.428], ["Ga", 0.3333, 1.0, 0.428], ["Ga", 0.1667, 0.1667, 0.428], ["Ga", 0.3333, 0.5, 0.428], ["Ga", 0.5, 0.8333, 0.428], ["Ga", 0.5, 0.3333, 0.428], ["Ga", 0.6667, 0.6667, 0.428], ["Ga", 0.8333, 1.0, 0.428], ["Ga", 0.6667, 0.1667, 0.428], ["Ga", 0.8333, 0.5, 0.428], ["Ga", 0.0, 0.8333, 0.428], ["Ga", 1.0, 0.3333, 0.428], ["N", 0.0, 0.5, 0.4145], ["N", 0.1667, 0.8333, 0.4145], ["N", 0.0, 0.0, 0.4145], ["N", 0.1667, 0.3333, 0.4145], ["N", 0.3333, 0.6667, 0.4145], ["N", 0.3333, 0.1667, 0.4145], ["N", 0.5, 0.5, 0.4145], ["N", 0.6667, 0.8333, 0.4145], ["N", 0.5, 0.0, 0.4145], ["N", 0.6667, 0.3333, 0.4145], ["N", 0.8333, 0.6667, 0.4145], ["N", 0.8333, 0.1667, 0.4145], ["Ga", 0.0, 0.5, 0.3731], ["Ga", 0.1667, 0.8333, 0.3731], ["Ga", 0.0, 0.0, 0.3731], ["Ga", 0.1667, 0.3333, 0.3731], ["Ga", 0.3333, 0.6667, 0.3731], ["Ga", 0.3333, 0.1667, 0.3731], ["Ga", 0.5, 0.5, 0.3731], ["Ga", 0.6667, 0.8333, 0.3731], ["Ga", 0.5, 0.0, 0.3731], ["Ga", 0.6667, 0.3333, 0.3731], ["Ga", 0.8333, 0.6667, 0.3731], ["Ga", 0.8333, 0.1667, 0.3731], ["N", 0.1667, 0.6667, 0.3596], ["N", 0.3333, 1.0, 0.3596], ["N", 0.1667, 0.1667, 0.3596], ["N", 0.3333, 0.5, 0.3596], ["N", 0.5, 0.8333, 0.3596], ["N", 0.5, 0.3333, 0.3596], ["N", 0.6667, 0.6667, 0.3596], ["N", 0.8333, 1.0, 0.3596], ["N", 0.6667, 0.1667, 0.3596], ["N", 0.8333, 0.5, 0.3596], ["N", 0.0, 0.8333, 0.3596], ["N", 1.0, 0.3333, 0.3596], ["H", 0.3333, 1.0, 0.3381], ["H", 0.1667, 0.1667, 0.3381], ["H", 0.3333, 0.5, 0.3381], ["H", 0.5, 0.8333, 0.3381], ["H", 0.6667, 0.6667, 0.3381], ["H", 0.6667, 0.1667, 0.3381], ["H", 0.8333, 0.5, 0.3381], ["H", 0.0, 0.8333, 0.3381], ["H", 1.0, 0.3333, 0.3381], ["Ga", 0.9996, 0.4978, 0.9998], ["Ga", 0.1716, 0.8366, 0.0014], ["Ga", 0.9989, 0.9955, 0.9983], ["Ga", 0.1709, 0.3331, 0.0059], ["Ga", 0.3313, 0.6625, 0.0002], ["Ga", 0.3428, 0.1672, 0.9994], ["Ga", 0.5052, 0.4975, 0.9977], ["Ga", 0.6646, 0.8251, 0.0003], ["Ga", 0.4979, 0.9867, 0.9966], ["Ga", 0.6665, 0.3308, 0.9996], ["Ga", 0.8386, 0.6689, 0.0035], ["Ga", 0.8271, 0.156, 0.0012], ["N", 0.1631, 0.6642, 0.0136], ["N", 0.341, 0.0009, 0.0135], ["N", 0.1708, 0.1642, 0.0119], ["N", 0.3376, 0.4982, 0.0139], ["N", 0.4997, 0.828, 0.014], ["N", 0.5035, 0.3325, 0.0138], ["N", 0.6688, 0.6639, 0.0141], ["N", 0.833, 0.9946, 0.0135], ["N", 0.6619, 0.1612, 0.0126], ["N", 0.8323, 0.4955, 0.0142], ["N", 0.0056, 0.8361, 0.0152], ["N", 0.9988, 0.3278, 0.0126], ["Ga", 0.1661, 0.6667, 0.0547], ["Ga", 0.3355, 0.0004, 0.0545], ["Ga", 0.1673, 0.1643, 0.0547], ["Ga", 0.3361, 0.5018, 0.0552], ["Ga", 0.5002, 0.8338, 0.0546], ["Ga", 0.5009, 0.3339, 0.0546], ["Ga", 0.6663, 0.6664, 0.055], ["Ga", 0.8331, 0.9984, 0.0547], ["Ga", 0.6641, 0.1655, 0.0542], ["Ga", 0.8325, 0.4989, 0.0551], ["Ga", 0.0012, 0.8341, 0.0555], ["Ga", 0.9986, 0.3329, 0.0552], ["N", 0.0, 0.5, 0.0684], ["N", 0.1667, 0.8333, 0.0684], ["N", 0.0, 0.0, 0.0684], ["N", 0.1667, 0.3333, 0.0684], ["N", 0.3333, 0.6667, 0.0684], ["N", 0.3333, 0.1667, 0.0684], ["N", 0.5, 0.5, 0.0684], ["N", 0.6667, 0.8333, 0.0684], ["N", 0.5, 0.0, 0.0684], ["N", 0.6667, 0.3333, 0.0684], ["N", 0.8333, 0.6667, 0.0684], ["N", 0.8333, 0.1667, 0.0684], ["Ga", 0.0, 0.5, 0.1097], ["Ga", 0.1667, 0.8333, 0.1097], ["Ga", 0.0, 0.0, 0.1097], ["Ga", 0.1667, 0.3333, 0.1097], ["Ga", 0.3333, 0.6667, 0.1097], ["Ga", 0.3333, 0.1667, 0.1097], ["Ga", 0.5, 0.5, 0.1097], ["Ga", 0.6667, 0.8333, 0.1097], ["Ga", 0.5, 0.0, 0.1097], ["Ga", 0.6667, 0.3333, 0.1097], ["Ga", 0.8333, 0.6667, 0.1097], ["Ga", 0.8333, 0.1667, 0.1097], ["N", 0.1667, 0.6667, 0.1232], ["N", 0.3333, 1.0, 0.1232], ["N", 0.1667, 0.1667, 0.1232], ["N", 0.3333, 0.5, 0.1232], ["N", 0.5, 0.8333, 0.1232], ["N", 0.5, 0.3333, 0.1232], ["N", 0.6667, 0.6667, 0.1232], ["N", 0.8333, 1.0, 0.1232], ["N", 0.6667, 0.1667, 0.1232], ["N", 0.8333, 0.5, 0.1232], ["N", 0.0, 0.8333, 0.1232], ["N", 1.0, 0.3333, 0.1232], ["Ga", 0.1667, 0.6667, 0.1645], ["Ga", 0.3333, 1.0, 0.1645], ["Ga", 0.1667, 0.1667, 0.1645], ["Ga", 0.3333, 0.5, 0.1645], ["Ga", 0.5, 0.8333, 0.1645], ["Ga", 0.5, 0.3333, 0.1645], ["Ga", 0.6667, 0.6667, 0.1645], ["Ga", 0.8333, 1.0, 0.1645], ["Ga", 0.6667, 0.1667, 0.1645], ["Ga", 0.8333, 0.5, 0.1645], ["Ga", 0.0, 0.8333, 0.1645], ["Ga", 1.0, 0.3333, 0.1645], ["N", 0.0, 0.5, 0.1781], ["N", 0.1667, 0.8333, 0.1781], ["N", 0.0, 0.0, 0.1781], ["N", 0.1667, 0.3333, 0.1781], ["N", 0.3333, 0.6667, 0.1781], ["N", 0.3333, 0.1667, 0.1781], ["N", 0.5, 0.5, 0.1781], ["N", 0.6667, 0.8333, 0.1781], ["N", 0.5, 0.0, 0.1781], ["N", 0.6667, 0.3333, 0.1781], ["N", 0.8333, 0.6667, 0.1781], ["N", 0.8333, 0.1667, 0.1781], ["Ga", 0.0, 0.5, 0.2194], ["Ga", 0.1667, 0.8333, 0.2194], ["Ga", 0.0, 0.0, 0.2194], ["Ga", 0.1667, 0.3333, 0.2194], ["Ga", 0.3333, 0.6667, 0.2194], ["Ga", 0.3333, 0.1667, 0.2194], ["Ga", 0.5, 0.5, 0.2194], ["Ga", 0.6667, 0.8333, 0.2194], ["Ga", 0.5, 0.0, 0.2194], ["Ga", 0.6667, 0.3333, 0.2194], ["Ga", 0.8333, 0.6667, 0.2194], ["Ga", 0.8333, 0.1667, 0.2194], ["N", 0.1667, 0.6667, 0.2329], ["N", 0.3333, 1.0, 0.2329], ["N", 0.1667, 0.1667, 0.2329], ["N", 0.3333, 0.5, 0.2329], ["N", 0.5, 0.8333, 0.2329], ["N", 0.5, 0.3333, 0.2329], ["N", 0.6667, 0.6667, 0.2329], ["N", 0.8333, 1.0, 0.2329], ["N", 0.6667, 0.1667, 0.2329], ["N", 0.8333, 0.5, 0.2329], ["N", 0.0, 0.8333, 0.2329], ["N", 1.0, 0.3333, 0.2329], ["H", 0.3333, 1.0, 0.2544], ["H", 0.1667, 0.1667, 0.2544], ["H", 0.3333, 0.5, 0.2544], ["H", 0.5, 0.8333, 0.2544], ["H", 0.6667, 0.6667, 0.2544], ["H", 0.6667, 0.1667, 0.2544], ["H", 0.8333, 0.5, 0.2544], ["H", 0.0, 0.8333, 0.2544], ["H", 1.0, 0.3333, 0.2544], ["Sc", 0.2698, 0.6123, 0.7874], ["O", 0.7179, 0.7012, 0.7502], ["O", 0.2131, 0.1368, 0.8723], ["N", 0.8444, 0.6509, 0.6395], ["N", 0.266, 0.8054, 0.7861], ["Al", 0.9959, 0.3611, 0.8859], ["Sc", 0.6914, 0.0246, 0.6591], ["O", 0.5076, 0.3708, 0.7906], ["N", 0.7709, 0.3709, 0.8205], ["N", 0.672, 0.5549, 0.6876], ["O", 0.1675, 0.7166, 0.6738], ["Al", 0.2189, 0.7573, 0.7483], ["N", 0.7846, 0.6031, 0.862], ["Al", 0.0004, 0.1734, 0.7517], ["O", 0.8771, 0.3035, 0.9126], ["O", 0.9368, 0.0311, 0.7275], ["Al", 0.8264, 0.2899, 0.9455], ["N", 0.3288, 0.6722, 0.6336], ["O", 0.6437, 0.1656, 0.676], ["Al", 0.1686, 0.0274, 0.7589], ["O", 0.4888, 0.9755, 0.8319], ["N", 0.1054, 0.1377, 0.7779], ["N", 0.3256, 0.8578, 0.7197], ["Al", 0.1195, 0.9777, 0.8502], ["Al", 0.9189, 0.0977, 0.8431], ["N", 0.8947, 0.3569, 0.7144], ["Al", 0.3921, 0.9879, 0.8008], ["O", 0.7311, 0.8125, 0.6945], ["O", 0.9911, 0.9718, 0.9609], ["O", 0.7052, 0.9622, 0.9099], ["O", 0.5236, 0.7695, 0.7267], ["O", 0.6504, 0.7865, 0.8578], ["Sc", 0.735, 0.8889, 0.7359], ["Al", 0.1495, 0.543, 0.8478], ["O", 0.3817, 0.3481, 0.8453], ["Al", 0.5333, 0.398, 0.7071], ["Sc", 0.5082, 0.8094, 0.8323], ["Al", 0.5056, 0.3403, 0.9404], ["Sc", 0.5501, 0.5808, 0.7762], ["O", 0.8182, 0.53, 0.9129], ["Sc", 0.1385, 0.9791, 0.6488], ["Al", 0.1675, 0.8534, 0.7023], ["Al", 0.4929, 0.6804, 0.6469], ["O", 0.8379, 0.1445, 0.629], ["O", 0.985, 0.6722, 0.8175], ["N", 0.2054, 0.5717, 0.7427], ["O", 0.7979, 0.9658, 0.779], ["O", 0.6272, 0.3455, 0.6325], ["Al", 0.2882, 0.2836, 0.6547], ["Al", 0.8883, 0.5325, 0.8399], ["N", 0.2352, 0.0037, 0.8202], ["Al", 0.564, 0.6484, 0.9392], ["O", 0.0965, 0.8265, 0.8688], ["Sc", 0.4823, 0.1639, 0.6564], ["Al", 0.3565, 0.0149, 0.9457], ["Al", 0.1893, 0.288, 0.8629], ["N", 0.9987, 0.526, 0.869], ["O", 0.4806, 0.0002, 0.6308], ["N", 0.4653, 0.6974, 0.9141], ["Al", 0.7588, 0.1005, 0.7891], ["Sc", 0.547, 0.2432, 0.7652], ["O", 0.5237, 0.5373, 0.6323], ["N", 0.513, 0.3577, 0.9024], ["O", 0.4837, 0.8695, 0.676], ["O", 0.1563, 0.8206, 0.628], ["Al", 0.1715, 0.5001, 0.6453], ["N", 0.9297, 0.2529, 0.7781], ["Sc", 0.6059, 0.427, 0.828], ["Al", 0.9972, 0.5126, 0.7346], ["O", 0.1911, 0.8861, 0.9631], ["Al", 0.8407, 0.5251, 0.9481], ["Al", 0.2003, 0.8536, 0.8987], ["Al", 0.6611, 0.9703, 0.9438], ["Al", 0.7143, 0.2286, 0.7103], ["Al", 0.7764, 0.7451, 0.8402], ["O", 0.2558, 0.7341, 0.9085], ["O", 0.3459, 0.1046, 0.7723], ["O", 0.6419, 0.8359, 0.6334], ["Al", 0.12, 0.8218, 0.803], ["O", 0.5324, 0.228, 0.8488], ["O", 0.8865, 0.6802, 0.9655], ["N", 0.0466, 0.7011, 0.7298], ["N", 0.4561, 0.4797, 0.7314], ["O", 0.9474, 0.4565, 0.962], ["N", 0.1678, 0.334, 0.6338], ["Al", 0.0514, 0.0258, 0.7018], ["O", 0.0337, 0.774, 0.9172], ["O", 0.6666, 0.0538, 0.7241], ["O", 0.6823, 0.6308, 0.8114], ["O", 0.999, 0.0196, 0.6283], ["N", 0.097, 0.4744, 0.8121], ["O", 0.3152, 0.171, 0.6302], ["N", 0.1922, 0.446, 0.8784], ["Al", 0.6364, 0.1699, 0.8287], ["Al", 0.4116, 0.2425, 0.8721], ["Al", 0.9492, 0.6515, 0.887], ["O", 0.7719, 0.1006, 0.8281], ["O", 0.7851, 0.1322, 0.9623], ["O", 0.3958, 0.1796, 0.9607], ["Al", 0.2746, 0.4358, 0.7415], ["O", 0.1114, 0.2271, 0.8282], ["O", 0.8949, 0.496, 0.7659], ["Al", 0.0253, 0.6667, 0.6477], ["O", 0.5953, 0.2893, 0.7237], ["Sc", 0.894, 0.6805, 0.7576], ["N", 0.0253, 0.8658, 0.7759], ["O", 0.6874, 0.6807, 0.9111], ["Al", 0.6395, 0.8, 0.8947], ["O", 0.6888, 0.3479, 0.9576], ["O", 0.1495, 0.4634, 0.6816], ["O", 0.2991, 0.6366, 0.9635], ["O", 0.6432, 0.8131, 0.9614], ["O", 0.1793, 0.016, 0.7226], ["O", 0.1409, 0.1478, 0.6732], ["Sc", 0.2922, 0.211, 0.8058], ["O", 0.3272, 0.6885, 0.8533], ["O", 0.3244, 0.0145, 0.9105], ["N", 0.5959, 0.1175, 0.7882], ["Al", 0.6739, 0.5253, 0.8948], ["Al", 0.3719, 0.7607, 0.9375], ["Al", 0.915, 0.4042, 0.7941], ["N", 0.9326, 0.9364, 0.8344], ["Al", 0.0195, 0.8412, 0.949], ["O", 0.2737, 0.4188, 0.7798], ["Al", 0.6571, 0.5034, 0.6495], ["O", 0.4311, 0.3075, 0.6763], ["O", 0.0278, 0.5192, 0.6315], ["N", 0.4807, 0.9501, 0.9551], ["O", 0.9843, 0.2017, 0.8727], ["N", 0.0118, 0.8606, 0.6821], ["Al", 0.013, 0.3128, 0.6983], ["Al", 0.9988, 0.164, 0.6458], ["Al", 0.5684, 0.6454, 0.707], ["Al", 0.3375, 0.8495, 0.6521], ["Al", 0.1025, 0.3159, 0.7974], ["Al", 0.5039, 0.9138, 0.7134], ["O", 0.1201, 0.2942, 0.7263], ["O", 0.4389, 0.6099, 0.6807], ["O", 0.4739, 0.6961, 0.7971], ["O", 0.305, 0.9839, 0.6702], ["Al", 0.8238, 0.734, 0.678], ["N", 0.5242, 0.4932, 0.9592], ["Sc", 0.2946, 0.6571, 0.7], ["Al", 0.3166, 0.6262, 0.8894], ["Al", 0.954, 0.9654, 0.7934], ["O", 0.9133, 0.1554, 0.6781]]}, "definitions": "The barrier for holes is the channel's valence edge less the insulator's, and that for electrons is the insulator's conduction edge less the channel's. By our own rule, the glass's valence edge passes over one filled level for every 20 anions, which in oxides usually puts it 0.2 to 0.7 eV under the highest, and with nitrogen can put it further. Its conduction edge passes over up to as many empty levels that are spread over fewer than ten atoms.", "run_times": ["r²SCAN and HSE06 on the channel's crystal (4 atoms): 11 s on 16 vCPUs (Intel Xeon).", "melt, quench and vibrations of the glass with PET-MAD, 6 runs (127 atoms): 2,726 to 3,466 s each on 4 vCPUs (AMD EPYC).", "r²SCAN relaxation of the glass in the DFT code, 6 runs (127 atoms): 170 to 368 s each on 16 vCPUs (Intel Xeon).", "levels of the glass in the DFT code, once with HSE06 and twice with dielectric-dependent PBE0, 6 runs (127 atoms): 301 to 495 s each on 16 vCPUs (Intel Xeon).", "melt and quench of the insulator on the channel with PET-MAD, 10 runs (314 atoms): 1,390 to 2,161 s each on 16 vCPUs (AMD EPYC).", "r²SCAN relaxation of the stack in the DFT code, 10 runs (404 atoms): 426 to 884 s each on 16 vCPUs (Intel Xeon)."]}